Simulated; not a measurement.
{"formula": "Ca2Mg4Zn", "space_group": "R-3m", "property": "plasma frequency and Fermi velocity", "method": {"name": "r²SCAN", "program": "The DFT code and BoltzTraP2 26.3.1", "known_error": "In our tests on 28 metals, its plasma frequencies missed the measured ones by 13% in the median and were mostly too high, most of all in the magnets Fe and FeSn, at 1.7 and 2.6 times the measured."}, "notes": ["BoltzTraP2 interpolated the bands from 968 irreducible k-points. The sums over the Fermi surface are at 300 K, without spin–orbit coupling. The plasma frequency is Drude's, unscreened. All electrons are taken to have one mean free path λ, which isn't calculated. Correlations that make electrons heavier are left out."], "structure": {"cell": {"a": 5.25, "c": 22.278}, "sites": [["Ca", "6c", 0, 0, 0.2864], ["Mg", "6c", 0, 0, 0.1319], ["Mg", "6c", 0, 0, 0.4356], ["Zn", "3a", 0, 0, 0]], "relaxed_in": "r²SCAN", "starting_structure": "a calculated one from the Alexandria database"}, "values": {"plasma_frequency_eV": 4.66, "rms_fermi_velocity_1e5_m_per_s": 6.76, "resistivity_times_mean_free_path_1e-16_ohm_m2": 16.7, "lowest_plasma_frequency_eV": 4.35, "highest_plasma_frequency_eV": 5.24, "resistivity_times_mean_free_path_along_best_axis_1e-16_ohm_m2": 13.1, "resistivity_times_mean_free_path_along_worst_axis_1e-16_ohm_m2": 19.4}, "ground_state": {"method": "r²SCAN", "program": "dft", "energy_above_hull_meV_per_atom": 98, "magnetic_order": "none"}, "notes_on_the_results": {"notes": ["The plasma frequency is 4.35 eV in the ab plane and 5.24 along c, with a root mean square of 4.66. On their own k-mesh, these sums have 0.46 states per eV and atom at the Fermi level.", "The resistivity times λ is 19.4 × 10⁻¹⁶ Ω m² in the ab plane and 13.1 along c, with a harmonic mean of 16.7."]}, "run_times": {"this_property": ["r²SCAN single point with band energies, 2 runs (7 atoms, 256 k-points): 12 s (bands at 132 k-points) and 16 s (bands at 58 k-points) on 4 vCPUs (Intel Xeon).", "r²SCAN single point with band energies, 5 runs (7 atoms, 256 k-points): from 9 s (bands at 396 k-points) to 25 s (bands at 968 k-points) on 16 vCPUs (Intel Xeon), summing to 74 s.", "BoltzTraP2, band interpolation and Boltzmann transport, 4 runs (7 atoms, 6 bands): from 6 s (132 irreducible k-points) to 15 s (968 irreducible k-points) on 4 vCPUs (AMD EPYC), summing to 37 s.", "Together these used 24 vCPU-minutes."]}}